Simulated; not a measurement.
{"property": "capture of carriers at a defect's level", "host": "hafnon, HfSiO₄", "formula": "HfSiO4", "space_group": "I4_1/amd", "defect": "vanadium (V, which isn't a vacancy) on a site of Hf", "symbol": "V_Hf", "level": "(0/-1)", "series": ["Capture at the levels of V_Hf in hafnon, HfSiO₄", "Capture at the (0/-1) level of V_Hf in hafnon, HfSiO₄, alone and with a neighbouring defect", "Capture at the (0/-1) level of defects on a site of Hf in hafnon, HfSiO₄", "Capture at the (0/-1) level of V on a cation's site, in several hosts"], "method": "Every value is calculated by DFT, and not measured, in our plane-wave PAW DFT code. Each is under its method's name: the screened hybrid HSE06; DD-r²SCAN, which is r²SCAN with a share of 1/ε∞ = 0.269 of unscreened exact exchange; the middle-range hybrid HISS; or plain r²SCAN, whose gap is too narrow. The cell has 180 sites, on r²SCAN's lattice, with one mean-value k-point and smooth cutoffs centred on 510 eV (HSE06 and HISS) and 540 eV (DD-r²SCAN and r²SCAN). Each charge's start came from a search of many sites, shapes and spins in r²SCAN and HSE06. HSE06 relaxed those starts. To find two states that a downhill path joins, one charge's structure is then given the other charge and relaxed. Each method relaxed both states at those spins, and followed each along the line through the minima, with closed shells kept unpolarised. Lower electronic states were searched for at both minima's structures, and not at the other points. The points take a looser SCF tolerance than the default, which moved a test's energy by under 0.2 meV. Where the carrier leaves its orbital on the defect, the difference of the two curves is extended as a straight line. Levels have Kumagai and Oba's correction (Phys. Rev. B 89, 195205), and count from that method's own band edges. The ions beyond the cell are added, as a second vibration that a point charge displaces, to the relaxation energies, Huang–Rhys factors, light, barriers and cross-sections. Cross-sections follow Alkauskas, Yan and Van de Walle (Phys. Rev. B 90, 075202), on each method's anharmonic curves. All take HSE06's electron–phonon coupling with the bands within 26 meV of the edge, uncorrected for the cell's charge, and a point charge's Sommerfeld factor at HSE06's harmonic mean mass. That analysis is by our own code. There is no spin–orbit coupling, dispersion term, vibrational entropy or narrowing of the gap by vibrations.", "lab_check": {"result": "This kind missed most of the marks that were set before it was compared with measurements. Only its levels passed. The figures are HSE06's, mostly for Si, Ge and GaN, and no gate oxide or silicon nitride was checked.", "levels": "Passed in HSE06 and DD-r²SCAN, and missed in the other two. 55 of 57 were found, and missed by 0.13 eV on average (10% of the gap), and by up to 0.67. DD-r²SCAN's missed by 0.13, HISS's by 0.18 and r²SCAN's by 0.28. Differences within a host missed by 0.14 eV, which is 90% of their mean size, though those over 0.2 eV had the right sign in 93% of pairs. The only three in oxides (Ga₂O₃ and ZnO) were all about 0.4 eV too shallow (34 to 71% of their depth). HSE06's gaps of GaN and AlN are 8% too narrow, and the other hybrids' 5 to 16% too wide. Oxides' gaps may be further off.", "relaxation_energies": "Missed. 20 were too large by 0.17 eV on average (53% of the measured mean), as an offset and not a factor, and the other hybrids' were larger still. In GaN about 0.07 eV of that comes from how the measured ones are defined. Changes within a host were good to 28%, and those over 0.1 eV had the right sign in 96% of pairs. Ten phonon energies were 37% too low, largely as they leave out the ions beyond the cell.", "light": "Missed. All 16 energies were too low, by 0.45 eV on average (17%; DD-r²SCAN's missed by 12% and HISS's by 11%) and by up to 1.3 in ZnO, though changes over 0.2 eV within a host all had the right sign. Ten widths in GaN were within 11% on average, but their order was unreliable.", "cross_sections": "Missed badly. 30 of 44 got a value. The 16 that release under three times their relaxation energy were off by a median factor of 10, and by up to 10⁵. The other 14 were off by a median factor of about 6,000, and by up to 10¹⁰ or more, nearly all too low, as were all 7 at attractive centres.", "barriers": "Missed. The cross-sections' own had a value for only 11, which missed by 0.02 eV on average, or as much as their size. Of the 16 classical barriers on the curves, 8 were under 0.1 eV, and the rest were 0.12 to 2.3 eV. So a high barrier or a small cross-section here doesn't show that the real capture is slow."}, "known_error": "A random sample, of 69 levels of 25 defects, was repeated in HSE06 in a cell about twice as large, at one k-point. In gaps over 2 eV the levels moved by 0.3% of the gap on average, the relaxation energies by 1.5% of their mean and the barriers by 5% of theirs. In narrower gaps those were 1.3%, 7% and 27%, the last mostly in a few cases. Cross-sections typically moved under twofold, but at worst by over 10⁵ (in Ge). By the later, fuller set of those repeats, about one in nine distances between the minima, and one in seven Huang–Rhys factors, moved by 10% or more. Searching 26 crossings in all coordinates changed their barriers by about 20% of their mean, and lowered 5 by over 0.1 eV. In a small cell, VASP's HSE06 repeated 172 sums of the two relaxation energies to 0.3% of their mean in the wider gaps, and to 0.5% in the narrower. In one more it ended in another electronic state, and was 55% higher. A barrier that rests on an extended curve is rough. Searching 47 defects again, with three times the random moves, found a state that was over 0.1 eV lower at 5 of their 154 stable charges (3%), all in oxides.", "definitions": "Q is the mass-weighted distance along the straight line from the higher charge's minimum (x = 0) to the lower's (x = 1). A charge's relaxation energy is its energy at the other's structure above its own minimum. Its phonon energy is from the cell's curvature along Q about that minimum, and its Huang–Rhys factor counts the phonons in its relaxation. A barrier on the curves is the least classical energy at which the two states meet, with the carrier at its band's edge. Tunnelling or a crossing off the line can make a real activation energy far lower, and a repulsive centre's field adds to it. Marcus's is (released − λ)²/4λ, for the mean relaxation energy λ, where the two are within twofold. A capture is inverted if it releases more than the final charge's relaxation energy. Light's energies are vertical ones, between the level and that band's edge. They're given where they lie in the gap and both charges keep the carrier on the defect, and don't show that it glows. A width is at half height, for a Gaussian. It takes one vibration along the line for all those in the cell, and so is narrower than they would give wherever soft and stiff ones both take part. A cross-section is for direct capture by many phonons alone, into one final structure, and is the coefficient over √(3kT/m), with the density-of-states mass. It leaves out capture through excited or hydrogen-like states, other vibrations, Auger capture and light, so a real one can be far larger. The carrier is taken to be in its band, though many oxides trap holes by themselves. A host's atom between the sites, with an empty site beside it, has sometimes just swung aside by about 1 Å, with its bonds whole. A small v is a vacancy.", "notes_with_values_in_HSE06_unless_they_name_another_method": ["Some of these results are doubtful; see the notes after them."], "band_gap_eV": {"HSE06": 7.24, "DD-r²SCAN": 8.59, "HISS": 8.21, "r²SCAN": 5.99}, "level_above_valence_band_eV": {"HSE06": 2.52, "DD-r²SCAN": 2.79, "HISS": 2.62, "r²SCAN": 2.16}, "distance_between_the_minima_u½Å": {"HSE06": 2.54, "DD-r²SCAN": 2.5, "HISS": 2.54, "r²SCAN": 2.46}, "longest_move_of_an_atom_Å": {"HSE06": 0.35, "DD-r²SCAN": 0.34, "HISS": 0.34, "r²SCAN": 0.33}, "part_of_each_relaxation_energy_from_ions_beyond_the_cell_eV": 0.31, "states": [{"charge": 0, "net_spin_μB": 1, "structure_in_HSE06": "One V lies on an 8-fold site of Hf, with 8 O at 2.04 to 2.17 Å.", "relaxation_energy_eV": {"HSE06": 1.12, "DD-r²SCAN": 1.15, "HISS": 1.19, "r²SCAN": 1.03}, "phonon_energy_meV": {"HSE06": 39, "DD-r²SCAN": 40, "HISS": 41, "r²SCAN": 38}, "Huang_Rhys_factor": {"HSE06": 24.0, "DD-r²SCAN": 24.0, "HISS": 25.0, "r²SCAN": 22.0}}, {"charge": -1, "net_spin_μB": 2, "structure_in_HSE06": "One V lies on an 8-fold site of Hf, with 7 O at 2.01 to 2.28 Å.", "relaxation_energy_eV": {"HSE06": 1.33, "DD-r²SCAN": 1.37, "HISS": 1.43, "r²SCAN": 1.21}, "phonon_energy_meV": {"HSE06": 35, "DD-r²SCAN": 36, "HISS": 36, "r²SCAN": 34}, "Huang_Rhys_factor": {"HSE06": 33.0, "DD-r²SCAN": 33.0, "HISS": 34.0, "r²SCAN": 30.0}}], "electron_capture": {"reaction": "V_Hf(0) + e⁻ → V_Hf(-1)", "centre": "neutral", "energy_released_eV": {"HSE06": 4.72, "DD-r²SCAN": 5.79, "HISS": 5.59, "r²SCAN": 3.83}, "barrier_rests_on_an_extended_curve_in": "HSE06, DD-r²SCAN, HISS and r²SCAN", "barrier_on_the_curves_eV": {"HSE06": "over 2.5", "DD-r²SCAN": "over 2.5", "HISS": "over 2.5"}, "Marcus's_barrier_eV": {"HSE06": 2.5, "DD-r²SCAN": "over 2.5", "HISS": "over 2.5", "r²SCAN": 1.64}, "emitted_light_eV": {"HSE06": 3.39, "DD-r²SCAN": 4.42, "HISS": 4.16, "r²SCAN": 2.62}, "absorbed_light_that_frees_the_carrier_eV": {"HSE06": 5.84, "DD-r²SCAN": 6.95, "HISS": 6.78, "r²SCAN": 4.86}, "doubts_on_the_cross_section": "In HSE06 the capture releases over three times its relaxation energy, where one vibration gives far too little, and other routes usually take over.", "direct_multiphonon_cross_section_at_300_K_cm²": {"HSE06": "under 1e-24", "DD-r²SCAN": "under 1e-24", "HISS": "under 1e-24", "r²SCAN": "under 1e-24"}, "in_HSE06": {"coupling_eV_per_u½Å": 0.0095, "coupling_taken_at": "V_Hf(-1)", "Sommerfeld_factor_at_300_K": 1.0}}, "hole_capture": {"reaction": "V_Hf(-1) + h⁺ → V_Hf(0)", "centre": "attractive", "energy_released_eV": {"HSE06": 2.52, "DD-r²SCAN": 2.79, "HISS": 2.62, "r²SCAN": 2.16}, "barrier_rests_on_an_extended_curve_in": "HSE06, DD-r²SCAN, HISS and r²SCAN", "Marcus's_barrier_eV": {"HSE06": 0.35, "DD-r²SCAN": 0.46, "HISS": 0.33, "r²SCAN": 0.24}, "emitted_light_eV": {"HSE06": 1.4, "DD-r²SCAN": 1.64, "HISS": 1.43, "r²SCAN": 1.13}, "its_width_at_0_K_eV": {"HSE06": 0.52, "DD-r²SCAN": 0.53, "HISS": 0.53, "r²SCAN": 0.5}, "absorbed_light_that_frees_the_carrier_eV": {"HSE06": 3.85, "DD-r²SCAN": 4.16, "HISS": 4.05, "r²SCAN": 3.37}, "doubts_on_the_cross_section": "With the coupling at V_Hf(0) instead, HSE06 gives 4.3e-19 cm², though that coupling may be another orbital's. An attractive centre often captures much faster through its hydrogen-like states.", "direct_multiphonon_cross_section_at_300_K_cm²": {"HSE06": 1.2e-21, "DD-r²SCAN": 2.4e-23, "HISS": 6e-22, "r²SCAN": 2.3e-20}, "its_range_among_the_hybrids_in_decades": 1.7, "in_HSE06": {"coupling_eV_per_u½Å": 0.0011, "coupling_taken_at": "V_Hf(-1)", "Sommerfeld_factor_at_300_K": 21.0, "coefficient_at_300_K_cm³_per_s": 7.5e-15, "cross_section_cm²": {"150 K": 3.8e-22, "450 K": 5.3e-21}, "its_activation_energy_near_300_K_eV": 0.08}}, "agreement_between_methods": {"the_level_lies": {"in the gap's lower half": "HSE06, DD-r²SCAN, HISS and r²SCAN"}, "the_lower_barrier_on_the_curves_is": {"the hole's": "HSE06, DD-r²SCAN, HISS and r²SCAN"}, "the_electron's_capture_is": {"inverted": "HSE06, DD-r²SCAN, HISS and r²SCAN"}, "the_hole's_capture_is": {"inverted": "HSE06, DD-r²SCAN, HISS and r²SCAN"}, "range_of_λ_among_the_hybrids_as_percent_of_its_mean": 7}, "atoms_in_HSE06": {"orbital_that_takes_the_carrier": "By Löwdin's projections at x = 0.5 and one k-point, which can make like atoms differ, it has 78% on V1 (mostly d) and 8% on O7 (mostly p), and 0% on the half of the atoms that is furthest from the defect.", "bonds_and_near_distances_that_change_most_Å_from_0_to_-1": ["O7–V1 2.170 → 2.704", "Hf2–O7 2.117 → 1.998", "O3–V1 2.044 → 2.159", "O5–V1 2.170 → 2.279", "Hf1–O9 2.224 → 2.294", "Hf1–O2 2.271 → 2.203"], "columns": "atom | place at x = 0, in Å from the defect's middle | move to x = 1, in Å | moments at x = 0 and 1, in μB | Bader charges likewise", "nearest_atoms": ["V1 | 0.00 0.00 0.00 | 0.10 0.00 -0.15 | 1.01 1.84 | 2.35 2.10", "O1 | 0.00 -2.00 0.42 | -0.01 -0.03 -0.03 | 0.01 0.01 | -1.48 -1.53", "O2 | 2.00 0.00 -0.42 | 0.10 0.00 0.00 | 0.01 0.03 | -1.49 -1.52", "O3 | -2.00 0.00 -0.42 | -0.04 0.00 0.04 | 0.01 0.02 | -1.49 -1.54", "O4 | 0.00 2.00 0.42 | -0.01 0.03 -0.03 | 0.01 0.01 | -1.48 -1.53", "O5 | 1.18 0.00 1.82 | -0.02 0.00 0.04 | -0.02 0.00 | -1.47 -1.53", "O6 | 0.00 -1.18 -1.82 | 0.03 -0.03 -0.10 | -0.02 0.01 | -1.47 -1.52", "O7 | -1.18 0.00 1.82 | -0.18 0.00 0.30 | -0.02 0.02 | -1.47 -1.54", "O8 | 0.00 1.18 -1.82 | 0.03 0.03 -0.10 | -0.02 0.01 | -1.47 -1.52", "Hf1 | 3.26 0.00 1.47 | -0.04 0.00 0.01 | 0.00 0.01 | 2.85 2.85", "Hf2 | -3.26 0.00 1.47 | 0.02 0.00 0.01 | 0.00 0.01 | 2.85 2.84", "O9 | 4.45 0.00 -0.41 | 0.06 0.00 -0.01 | 0.00 0.00 | -1.54 -1.54"]}, "curves_in_HSE06": {"columns": "x | Q in u½Å | the cell's energy in eV above its own minimum, of V_Hf(0) | of V_Hf(-1). Brackets mark a point that the curve leaves out, as one charge's electrons are changing their state there or before it, and a dash one that wasn't obtained.", "points": ["-1.07 | -2.72 | 2.678 | –", "-0.86 | -2.18 | 1.463 | –", "-0.62 | -1.58 | 0.654 | –", "-0.38 | -0.96 | 0.205 | (1.749)", "0.00 | 0.00 | 0.000 | (1.021)", "0.25 | 0.64 | 0.066 | 0.576", "0.50 | 1.27 | 0.237 | 0.245", "0.75 | 1.91 | 0.490 | 0.059", "1.00 | 2.54 | 0.814 | 0.000", "1.38 | 3.51 | (1.262) | 0.130", "1.82 | 4.63 | – | 0.591", "2.27 | 5.78 | – | 1.394", "2.75 | 7.00 | – | 2.597"]}, "host_crystal": {"primitive_cell_Å": ["3.2906 3.2906 2.9854", "-3.2906 -3.2906 2.9854", "3.2906 -3.2906 -2.9854"], "supercell_matrix": [[3, 1, 1], [-1, 0, 2], [-2, -3, -2]], "nearest_image_Å": 13.7, "means_over_directions_in_r²SCAN": {"optical_permittivity": 3.72, "static_permittivity": 11.6, "mean_longitudinal_optical_phonon_meV": 95}, "masses_of_one_band_and_valley_in_HSE06": {"electron": {"density_of_states": 6.1, "harmonic_mean": 2.6}, "hole": {"density_of_states": 3.6, "harmonic_mean": 2.3}}}, "notes_on_the_results": {"notes_with_values_in_HSE06_unless_they_name_another_method": ["When the lowest V_Hf(-1) was given a hole, it relaxed to a state 0.15 eV above the lowest V_Hf(0).", "In HSE06, DD-r²SCAN, HISS and r²SCAN the carrier changes its orbital on the defect between the minima. The curves keep to one orbital, so barriers beyond that change are less sure."]}, "run_times": ["HSE06 relaxation and search for lower electronic states in our DFT code, 4 runs (180 atoms): 29 to 60 s each on one H100.", "HSE06 in our DFT code: both charges' relaxations, the points of both curves, and the searches for lower electronic states (180 atoms): 354 s on one H100.", "HSE06 relaxation of the perfect supercell, and band edges in the primitive cell, in our DFT code (180 atoms): 23 s on one H200.", "HSE06 electron–phonon couplings with the band edges in our DFT code (180 atoms): 342 s on one H100.", "DD-r²SCAN in our DFT code: both charges' relaxations, the points of both curves, and the searches for lower electronic states (180 atoms): 527 s on one H100.", "DD-r²SCAN relaxation of the perfect supercell, and band edges in the primitive cell, in our DFT code (180 atoms): 21 s on one H200.", "HISS in our DFT code: both charges' relaxations, the points of both curves, and the searches for lower electronic states (180 atoms): 461 s on one H100.", "HISS relaxation of the perfect supercell, and band edges in the primitive cell, in our DFT code (180 atoms): 57 s on one H200.", "r²SCAN in our DFT code: both charges' relaxations, the points of both curves, and the searches for lower electronic states (180 atoms): 1,971 s on 32 vCPUs (AMD EPYC 9755).", "r²SCAN relaxation of the perfect supercell, and band edges in the primitive cell, in our DFT code (180 atoms): 29 s on 32 vCPUs (AMD EPYC)."]}